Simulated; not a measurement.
{"film": "amorphous Ga–Zn oxide (Ga:Zn = 1:1)", "defect": "a proton", "series": "Protons in whole cells of amorphous In–Ga–Zn oxides, from film to film", "method": "Plane-wave PAW DFT in our DFT code, at the one k-point (¼, ¼, ¼) and at the film's own fixed lattice. r²SCAN found the structures, with the middle of a smooth cutoff at 330 eV in the searches and then at 540 eV. HSE06, DD-PBE0 and HISS are single points at those structures, at 510 eV. DD-PBE0 has 1/ε∞ = 0.306 of exact exchange, by the film's calculated ε∞, and HISS is a double range-separated hybrid. An even number of electrons was relaxed without spin, and then tested for a lower magnetic state in r²SCAN, but not in the hybrids. \"HSE06, relaxed\" has each structure converged again in HSE06. The search alone was at the k-point (½, ½, ½). A site is named by the metals about its O in the perfect film. The proton was relaxed from three starts on every O, and from more on the lower ones, with no anneal of the film. The hydride was relaxed in holes throughout the cell, and again about the lowest. A minimum or a hop wasn't kept if its atoms that move over 0.5 Å are 20 or more, and form a chain across the cell, and so join their own images. A glass can relax for good when it's disturbed. So at low or limiting minima the defect was undone and the film relaxed, and any gain of over 0.05 eV was added back there, and at each minimum that is nearer to that film than to the first. That test can miss a gain, so a low site may still owe some of its depth to one. It can also find a gain that a form hadn't taken, which puts that form too high. At −1, H was also searched throughout the cell as a hydroxyl beside two electrons that metals trap, mostly by drawing two metals together as the O between them made way. That search was at (¼, ¼, ¼), and passed over any form whose undoing left the glass itself lower. Each such form has its own correction for images. It had no hops, so how fast it arises is unknown. Hops between those minima were then tried in rounds, the likeliest to carry the flow first, by nudged elastic bands or from guessed saddles, and each saddle was converged and relaxed down both sides. It gets the lesser of their gains, and lies no lower than either. A converged elastic band also joins its own ends, at its top, and a low one that failed to was run longer, with twice the images. A band can step over a narrow saddle or a gain, or pass through a minimum or a hop that spans the cell, and so may join its ends too low. The search paired only minima whose O lie within 3.5 Å in the perfect film, and tried at most two hops between two O. But the film can shift two O together, so a last stage also allowed pairs whose O lie further apart, and any hop that was guessed to be low. It tried those that were likely to lower the way across, in up to six rounds. The long-range barrier is the top of the lowest way that was found from a site to its own periodic image, over the cell's lowest site, without the zero-point energy. The diffusivity D is that of one defect in equilibrium on the whole periodic network, as the mean of three axes. The search aims at the lowest way in any direction, so D is often that of one channel, which repeats from cell to cell. Rates are from harmonic transition-state theory with quantum modes and no thermal expansion, times Skodje and Truhlar's tunnelling factor for a parabolic barrier. A prefactor is one saddle's rate divided by exp(−barrier/kT), so it includes the zero-point energy, which the barrier leaves out. Every method's rate has r²SCAN's prefactor, in which any other mode within 15 cm⁻¹ of zero counts as 15. The modes are the whole cell's, at the search's settings. A site's share of the time includes its vibrations' free energy, and a rate from the lowest site counts only for that site's share. Only the sites and saddles that matter most were converged at 540 eV, and have their own hybrids and modes. The rest keep the search's energies, moved as those moved on average, though a hybrid can reorder them by a few tenths of an eV. A linear fit of ours, of the hybrids' energies to interatomic distances, then picked any further minima of charge +1 that a hybrid might put under the lowest, and up to three of those were converged too. One was passed over if it lay in another relaxed film, or if its own or a neighbour's undoing showed a gain in r²SCAN, or by that fit one of over half its depth in a hybrid. No value is the fit's. It also picked saddles to converge, where their assumed heights made a hybrid's way across seem too low or too high. A step's free energy is never taken as lower than that of either end. Where unconverged minima more than halved D in that way, the weightiest were converged too. A missed hop would make D too low, and a missed deeper site too high. A real film also has rarer and deeper sites than one cell, and other defects that trap, so fewer defects should move more slowly there. A formation energy has the Fermi level at the same method's conduction edge, with the atoms at rest, counts O from ½O₂ and H from ½H₂, and has Kumagai and Oba's correction for a charge's images, as the mean over the cell's converged structures at that charge. The level is the Fermi level at which the lowest forms that were found at the two charges tie, wherever they lie in the cell. It's counted from that edge, so one in the gap is negative. D at the edge is for the Fermi level at the conduction edge, if the proton freely becomes the cell's lowest hydride or, where that was searched, its lowest hydroxyl beside two trapped electrons, which are assumed not to move. It counts H's own three modes in each. A hydride can in fact hop, which may raise it by several decades where the (+1/−1) level is in the gap, while a lower form at −1 would lower it. In, Ga and Zn count as bonded to O within 2.65, 2.35 and 2.5 Å, and to H within 2.45, 2.2 and 2.25. A bond to O is broken or made if it passes that by 0.15 Å on both sides.", "film's_making": "The film is modelled by 8 cubic, periodic and stoichiometric cells of 162 atoms, with no surface and no hydrogen of their own. A learned potential cooled each from a melt, at 10 K/ps from 1,900 to 700 K, at no pressure. r²SCAN relaxed the cells to zero pressure, though a cube keeps a shear stress of about 1 GPa, and aged them: it put a vacancy (neutral, and +2) or a proton at each O, or a hydride beside each metal atom, relaxed, undid that and relaxed again, and kept any form that was over 0.04 eV lower with no O–O or metal–metal bond. A wider search can still find lower ones. A sputtered or ALD film isn't made so, and its structure may differ.", "known_errors": "In six cells of different compositions, r²SCAN's search went on with more starts at every O and about 70% more hops, but within its limits on which minima it pairs. That moved the barrier by at most 0.04 eV (3%), and D at 300 °C by at most 0.4 of a decade. An anneal by a learned potential, of 32 ps at up to 900 K, then led to a deeper site in two, by 0.12 and 0.18 eV (9 and 15% of the barrier, and about a decade in D), or in all six, by up to 0.5, if changes that span the cell count. In 14 cells the lowest site and the two weightiest saddles were converged again in a cell eight times as large, in r²SCAN at the lower cutoff and with no new search. The heights of 27 saddles moved by 0.12 eV (root mean square; 9% of the mean barrier), and by up to 0.3, while 1 didn't converge. None of those cells was of lowered density. Some of a site's depth in a hybrid may be a gain of the film's that r²SCAN lacks. The remaining tests were of single hops in such films. At the full cutoff and with opposite finite differences, 12 hops' r²SCAN prefactors moved by 0.08 of a decade (root mean square; 20%), but the harmonic approximation itself wasn't tested. At the same structures, 31 r²SCAN barriers differed in VASP by 0.05 eV (root mean square; 6%). Against the RPA at the same structures, 36 barriers of defects with H were on average 12% lower in r²SCAN, and 7 to 8% in HSE06 and DD-PBE0, while HISS's scattered by 12%. For 24 of bare vacancies, the root mean square difference was 5% in HSE06 and DD-PBE0, 10% in r²SCAN and 14% in HISS.", "lab_check": "For H⁺ in crystalline In₂O₃, HSE06's diffusivity at 450 °C was 6 times the measured one, within our bar of 30 times, but its activation energy was 44% (0.21 eV) too high, which misses our bar of 25%. In amorphous InGaZnO₄, HSE06's diffusivity (a geometric mean of eight cells) was off from four measured ones by a factor of 12 (from the logarithms' root mean square), within the bar of 30, being about 12 times too low at 100 °C and 19 times too high at 400. Its activation energy was 54% (0.44 eV) over the slope through those four, which misses the bar of 25%, and the other methods' were 46 to 68% over. The search was widened after the first comparison, in which HSE06 had a factor of 14 and 61%. The four are from one study, by way of a later paper's figure, of films rich in H whose ratio we took to be 1:1:1, and don't lie on one line: deuterium's slope up to 200 °C is 0.89 eV, and H's from 300 °C is 1.29. In crystalline ZnO, where we set no bar as measured slopes disagree, HSE06's diffusivity at 300 °C was about 85 times two measured ones, which traps may lower. Models of films' anneals and transistors' drift that were built on like calculations have missed their tests against measurements.", "cell": {"name": "cell 3", "atoms": "Ga36 Zn36 O90", "side_Å": 12.71, "film's_density_g/cm³": 5.17, "defects_per_cm³": "5e+20"}, "search": "408 relaxations and 360 tried hops gave 293 minima and 282 saddles that were kept. Of those, 2 sites and 14 tops were converged at 540 eV and kept, which in r²SCAN at 300 °C have 98% of the defect's time and 63% of the resistance. The main ones are given.", "lowest_sites": [{"site": "O 156 (Zn3)", "hydrogen": [{"nearest_O_Å": 0.983, "next_O_Å": 2.01, "between_those_O_Å": 2.89, "nearest_O's_metals": "Zn at 2.04 Å (4 O), Zn at 2.08 Å (4 O), Zn at 2.15 Å (4 O)", "Bader_charge_e": 0.61}], "film's_change": {"furthest_move": "O by 0.40 Å"}, "over_the_lowest_eV": {"r²SCAN": 0.0, "HSE06": 0.0, "DD-PBE0": 0.0, "HISS": 0.0, "HSE06, relaxed": 0.0}, "share_of_the_defect's_time_in_r²SCAN": {"100 °C": "94%", "400 °C": "74%"}}, {"site": "O 156 (Zn3)", "hydrogen": [{"nearest_O_Å": 0.973, "next_O_Å": 2.13, "between_those_O_Å": 3.05, "nearest_O's_metals": "Zn at 1.93 Å (4 O), Zn at 1.95 Å (4 O)", "Bader_charge_e": 0.6}], "film's_change": {"furthest_move": "Zn by 1.10 Å", "move_over_0.5_Å": "1 Zn and 1 Ga", "bonds_broken": "2 Zn–O", "bonds_made": "1 Ga–O and 1 Zn–O"}, "over_the_lowest_eV": {"r²SCAN": 0.1, "HSE06": 0.11, "DD-PBE0": 0.11, "HISS": 0.09, "HSE06, relaxed": 0.11}, "share_of_the_defect's_time_in_r²SCAN": {"100 °C": "6%", "400 °C": "21%"}}], "lowest_way_across_in_r²SCAN": {"steps": 24, "sites": "O 96 (Ga2Zn), O 142 (Ga2Zn), O 83 (GaZn2), O 101 (GaZn2), O 135 (Ga2Zn), O 81 (Zn3), O 157 (Ga2Zn), O 77 (GaZn2), O 104 (Ga2Zn), O 74 (GaZn2), O 109 (GaZn2), O 96 (Ga2Zn)"}, "limiting_steps": [{"step": "the proton turns on its O", "top": "a saddle", "sites": ["Ga2Zn"], "H_moves_Å": 2.46, "film's_change": {"furthest_move": "O by 0.57 Å", "move_over_0.5_Å": "1 O and 1 Zn", "bonds_broken": "1 Zn–O", "bonds_made": "1 Ga–O"}, "hydrogen": [{"nearest_O_Å": 0.964, "next_O_Å": 2.31, "between_those_O_Å": 2.98, "nearest_O's_metals": "Ga at 1.87 Å (4 O), Zn at 1.92 Å (4 O)", "Bader_charge_e": 0.56}], "atoms_within_3.5_Å_of_the_moving_H_xyz": "H 0.00 0.00 0.00; O -0.18 0.95 0.05; Ga -0.81 -1.71 -1.16; Ga 1.57 1.53 0.35; O 0.74 -1.13 -1.88; Zn -1.71 1.38 1.14; O -0.27 -2.45 0.54; O 2.62 0.06 0.40; O 0.62 -0.47 2.58; O -2.08 -0.45 -1.72; Ga -0.47 -1.94 2.35; O 1.35 2.24 2.03; Zn 2.49 -0.83 2.11; O 1.92 2.64 -1.09", "imaginary_wavenumber_cm⁻¹": 341, "over_the_lowest_site_eV": {"r²SCAN": 1.42, "HSE06": 1.46, "DD-PBE0": 1.49, "HISS": 1.51, "HSE06, relaxed": 1.46}, "prefactor_from_r²SCAN's_lowest_site_THz": {"100 °C": 300.0, "200 °C": 300.0, "300 °C": 310.0, "400 °C": 310.0}, "share_of_the_network's_resistance_in_r²SCAN": {"100 °C": "12%", "400 °C": "26%"}}, {"step": "the proton moves to another O", "top": "a saddle", "sites": ["Ga2Zn", "GaZn2"], "H_moves_Å": 2.4, "film's_change": {"furthest_move": "Zn by 1.12 Å", "move_over_0.5_Å": "1 Zn", "bonds_broken": "1 Zn–O", "bonds_made": "1 Ga–O and 1 Zn–O"}, "hydrogen": [{"nearest_O_Å": 1.211, "next_O_Å": 1.24, "between_those_O_Å": 2.43, "nearest_O's_metals": "Ga at 1.82 Å (4 O), Zn at 1.92 Å (4 O)", "Bader_charge_e": 0.62}], "atoms_within_3.5_Å_of_the_moving_H_xyz": "H 0.00 0.00 0.00; O -0.39 0.76 0.86; O 0.30 -0.98 -0.70; Ga -1.20 -1.70 0.06; Ga 1.23 1.43 1.31; O -2.44 -0.52 -0.69; O 2.46 0.09 1.45; Zn -1.83 1.34 1.98; O 1.70 2.63 -0.04; Zn -1.83 -0.08 -2.56; O -0.61 -2.62 1.65; Zn 1.34 -2.37 -1.64; Ga 3.29 -0.60 -0.02", "imaginary_wavenumber_cm⁻¹": 940, "over_the_lowest_site_eV": {"r²SCAN": 1.45, "HSE06": 1.47, "DD-PBE0": 1.51, "HISS": 1.56, "HSE06, relaxed": 1.47}, "prefactor_from_r²SCAN's_lowest_site_THz": {"100 °C": 3400.0, "200 °C": 1200.0, "300 °C": 690.0, "400 °C": 460.0}, "share_of_the_network's_resistance_in_r²SCAN": {"100 °C": "15%", "400 °C": "7%"}}, {"step": "the proton turns on its O", "top": "a saddle", "sites": ["GaZn2"], "H_moves_Å": 2.58, "film's_change": {"furthest_move": "O by 0.60 Å", "move_over_0.5_Å": "1 O"}, "hydrogen": [{"nearest_O_Å": 0.961, "next_O_Å": 2.39, "between_those_O_Å": 3.03, "nearest_O's_metals": "Ga at 1.88 Å (4 O), Zn at 1.96 Å (4 O)", "Bader_charge_e": 0.55}], "atoms_within_3.5_Å_of_the_moving_H_xyz": "H 0.00 0.00 0.00; O -0.36 -0.77 -0.45; Zn 0.66 1.89 0.50; Ga -1.41 -0.16 -1.88; O 1.86 1.27 -0.81; Zn -0.02 -2.28 0.77; O -1.32 2.05 0.32; O 0.77 1.13 2.41; O -0.54 1.30 -2.67; Ga 1.36 1.12 -2.55; O -0.03 -1.73 2.63; O -2.37 -0.05 2.13; Zn -0.80 0.12 3.14", "imaginary_wavenumber_cm⁻¹": 551, "over_the_lowest_site_eV": {"r²SCAN": 1.31, "HSE06": 1.38, "DD-PBE0": 1.4, "HISS": 1.43, "HSE06, relaxed": 1.38}, "prefactor_from_r²SCAN's_lowest_site_THz": {"100 °C": 250.0, "200 °C": 240.0, "300 °C": 240.0, "400 °C": 240.0}, "share_of_the_network's_resistance_in_r²SCAN": {"100 °C": "2%", "400 °C": "11%"}}, {"step": "the proton turns on its O", "top": "a saddle", "sites": ["GaZn2"], "H_moves_Å": 2.26, "film's_change": {"furthest_move": "O by 0.44 Å", "bonds_made": "1 Zn–O"}, "hydrogen": [{"nearest_O_Å": 0.967, "next_O_Å": 2.42, "between_those_O_Å": 2.83, "nearest_O's_metals": "Ga at 1.91 Å (4 O), Zn at 1.99 Å (5 O)", "Bader_charge_e": 0.56}], "atoms_within_3.5_Å_of_the_moving_H_xyz": "H 0.00 0.00 0.00; O -0.73 0.63 -0.10; Zn -1.31 0.39 1.79; Zn 0.26 -0.86 -2.19; O 0.63 0.12 2.33; Ga -0.28 2.39 -0.65; O 0.60 -2.31 -1.01; Zn 1.77 1.49 1.75; O -1.35 -1.74 2.03; O 1.13 2.83 0.47; Zn 2.19 -2.22 0.03; Ga 0.40 -1.75 2.65; O -1.47 -0.78 -2.79; O 0.37 2.38 -2.33", "imaginary_wavenumber_cm⁻¹": 134, "over_the_lowest_site_eV": {"r²SCAN": 1.35, "HSE06": 1.44, "DD-PBE0": 1.46, "HISS": 1.54, "HSE06, relaxed": 1.43}, "prefactor_from_r²SCAN's_lowest_site_THz": {"100 °C": 39.0, "200 °C": 37.0, "300 °C": 37.0, "400 °C": 37.0}, "share_of_the_network's_resistance_in_r²SCAN": {"100 °C": "2%", "400 °C": "1%"}, "sets_the_barrier_in": ["HSE06", "DD-PBE0", "HSE06, relaxed"]}, {"step": "the proton moves to another O", "top": "a saddle", "sites": ["GaZn2", "Ga2Zn"], "H_moves_Å": 0.64, "film's_change": {"furthest_move": "O by 0.22 Å"}, "hydrogen": [{"nearest_O_Å": 1.179, "next_O_Å": 1.27, "between_those_O_Å": 2.44, "nearest_O's_metals": "Ga at 1.91 Å (4 O), Zn at 1.93 Å (5 O), Zn at 2.06 Å (4 O)", "Bader_charge_e": 0.64}], "atoms_within_3.5_Å_of_the_moving_H_xyz": "H 0.00 0.00 0.00; O -0.42 0.07 -1.10; O 0.50 0.01 1.16; Zn 1.31 0.38 -1.91; Ga -0.70 0.78 2.30; Ga -0.77 -1.65 -1.87; O 1.94 -1.51 -1.08; O -0.78 -2.64 -0.30; Zn -1.07 1.90 -1.79; Ga 2.07 -0.70 1.95; Ga 1.11 -2.72 0.04; O -2.42 0.85 1.60; O 1.44 -2.48 1.84; O -0.36 2.64 2.15; O -1.28 3.21 -0.39", "imaginary_wavenumber_cm⁻¹": 584, "over_the_lowest_site_eV": {"r²SCAN": 1.34, "HSE06": 1.38, "DD-PBE0": 1.4, "HISS": 1.54, "HSE06, relaxed": 1.38}, "prefactor_from_r²SCAN's_lowest_site_THz": {"100 °C": 1100.0, "200 °C": 510.0, "300 °C": 320.0, "400 °C": 230.0}, "share_of_the_network's_resistance_in_r²SCAN": {"100 °C": "0%", "400 °C": "0%"}, "sets_the_barrier_in": ["r²SCAN", "HISS"]}], "long-range_barrier_eV": {"r²SCAN": 1.34, "HSE06": 1.44, "DD-PBE0": 1.46, "HISS": 1.54, "HSE06, relaxed": 1.43}, "its_range_across_methods": {"eV": 0.19, "percent_of_their_mean": 13}, "that_barrier_plus_the_lowest_site's_formation_energy_eV": {"r²SCAN": 0.6, "HSE06": 0.91, "DD-PBE0": 1.43, "HISS": 1.32, "HSE06, relaxed": 0.94}, "level_(+1/−1)_between_the_lowest_forms,_with_H⁻_alone_at_−1,_from_the_conduction_edge_eV": {"r²SCAN": 0.3, "HSE06": 0.06, "DD-PBE0": -0.47, "HISS": -0.31, "HSE06, relaxed": 0.03}, "that_level_with_the_lower_of_H⁻_and_a_hydroxyl_beside_two_trapped_electrons_eV": {"r²SCAN": 0.3, "HSE06": 0.06, "DD-PBE0": -0.47, "HISS": -0.31, "HSE06, relaxed": 0.03}, "methods_agree_on_that_one's_sign": false, "diffusivity": {"100 °C": {"log10_of_D_in_cm²/s": {"r²SCAN": -17.7, "HSE06": -18.4, "DD-PBE0": -18.9, "HSE06, relaxed": -18.4}, "range_in_decades": 2.0, "log10_of_D_at_the_edge": {"r²SCAN": -17.7, "HSE06": -18.8, "DD-PBE0": -33.4, "HISS": -30.0, "HSE06, relaxed": -19.5}, "proton's_over_deuteron's_in_r²SCAN": 1.8}, "200 °C": {"log10_of_D_in_cm²/s": {"r²SCAN": -14.0, "HSE06": -14.6, "DD-PBE0": -15.0, "HISS": -15.6, "HSE06, relaxed": -14.6}, "range_in_decades": 1.5, "log10_of_D_at_the_edge": {"r²SCAN": -14.0, "HSE06": -15.0, "DD-PBE0": -26.4, "HISS": -23.7, "HSE06, relaxed": -15.5}, "proton's_over_deuteron's_in_r²SCAN": 1.7}, "300 °C": {"log10_of_D_in_cm²/s": {"r²SCAN": -11.6, "HSE06": -12.1, "DD-PBE0": -12.4, "HISS": -12.9, "HSE06, relaxed": -12.1}, "range_in_decades": 1.3, "log10_of_D_at_the_edge": {"r²SCAN": -11.6}, "proton's_over_deuteron's_in_r²SCAN": 1.6}, "400 °C": {"log10_of_D_in_cm²/s": {"r²SCAN": -9.9, "HSE06": -10.3, "DD-PBE0": -10.6, "HISS": -11.1, "HSE06, relaxed": -10.3}, "range_in_decades": 1.1, "log10_of_D_at_the_edge": {"r²SCAN": -9.9, "HSE06": -10.7, "DD-PBE0": -18.6, "HISS": -16.7, "HSE06, relaxed": -11.0}, "proton's_over_deuteron's_in_r²SCAN": 1.5}}, "Arrhenius_fit_of_D": {"activation_energy_eV": {"r²SCAN": 1.29, "HSE06": 1.34, "DD-PBE0": 1.39, "HISS": 1.43, "HSE06, relaxed": 1.34}, "log10_of_D0_in_cm²/s": {"r²SCAN": -0.3, "HSE06": -0.3, "DD-PBE0": -0.2, "HISS": -0.4, "HSE06, relaxed": -0.3}}, "notes": ["The defect was undone at 68 minima of charge +1, and the film gained under 0.05 eV at each.", "At 1 of the converged sites and tops the run in relaxed HSE06 failed or moved away, so the HSE06 single point stands in, plus the others' mean change on relaxing."], "run_times": ["rough r²SCAN relaxations of a search, in our DFT code, 74 runs (162 atoms): 35 to 409 s each on 4 vCPUs (AMD EPYC, Intel Xeon).", "rough r²SCAN searches for saddles, from guesses or nudged elastic bands, with their descents, in our DFT code, 357 runs (163 atoms): 85 to 4,147 s each on 4 vCPUs (AMD EPYC, Intel Xeon).", "r²SCAN relaxation and single point, in our DFT code, 3 runs (163 atoms): 356 to 682 s each on 8 vCPUs (Intel Xeon).", "single points in HSE06, DD-PBE0, HISS, with the search for lower states, in our DFT code, 16 runs (163 atoms): 37 to 52 s each on one H100.", "HSE06 relaxation and single point, in our DFT code, 3 runs (163 atoms): 21 to 29 s each on one H100.", "the whole cell's rough r²SCAN force constants, by finite differences, in our DFT code, 15 runs (163 atoms): 114 to 166 s each on one H100.", "r²SCAN saddle search and single point, in our DFT code, 13 runs (163 atoms): 178 to 889 s each on 8 vCPUs (AMD EPYC, Intel Xeon).", "HSE06 saddle search and single point, in our DFT code, 13 runs (163 atoms): 24 to 42 s each on one H100.", "the molecule H₂ in each method, in our DFT code (2 atoms): 50 s on one H200."]}